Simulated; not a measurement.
{"formula": "Ba2LaReO6", "space_group": "Fm-3m", "property": "a calculation that gave no result", "of": {"calculation": "magnetocrystalline anisotropy", "settings": {"functional": "r2SCAN", "self-consistent": false}}, "method": {"name": "magnetocrystalline anisotropy, for the crystal as relaxed in r²SCAN", "program": "dft"}, "notes": ["The remaining notes are on the crystal's structure and ground state.", "A real form can lie above another if it is made at high pressure or temperature. DFT can also misrank two forms, as r²SCAN puts rutile above anatase, and hcp Co above bcc.", "Without a U, r²SCAN can turn an insulating oxide or halide with moments into a metal.", "The magnetic orders were compared without spin–orbit coupling, which is strong on Re, and can change which is lowest.", "r²SCAN can give a metal moments that are too large, or that the real one lacks, and can choose the wrong order."], "caution": "The crystal's structure or ground state is in some doubt; see the notes after the results.", "structure": {"cell": {"a": 8.617}, "sites": [["Ba", "8c", 0.25, 0.25, 0.25], ["La", "4a", 0, 0, 0], ["Re", "4b", 0.5, 0.5, 0.5], ["O", "24e", 0.2727, 0, 0]], "relaxed_in": "r²SCAN", "starting_structure": "a calculated one from the Materials Project"}, "ground_state": {"method": "r²SCAN", "program": "dft", "energy_above_hull_meV_per_atom": 41, "magnetic_order": "ferromagnetic", "kind_of_order_is_decided_in_this_method": false}, "notes_on_the_results": {"notes": ["No orbital moments are given, since the spins' response to spin–orbit coupling could not be solved. By its cubic symmetry the crystal has no anisotropy of second order.", "The remaining notes are on the crystal's structure and ground state.", "Another structure of this formula, one built by analogy with a form of Ba₂ErReO₆, in space group C2/m, lies 11 meV per atom below the crystal.", "The magnetic order is undecided, since the lowest states are too close to rank with confidence.", "The Re ions lie on a symmetry axis and, by a rough count from the net moment, may have their d level partly filled. Uniform strains that split it led to no clearly lower state, but no run started from a Jahn–Teller distortion that alternates from ion to ion. So r²SCAN could have missed a gap that needs such a distortion, or an order of the orbitals or charges."]}, "run_times": {"this_calculation": ["r²SCAN single point with force-theorem magnetic anisotropy, stopped by an error (10 atoms, 6×6×6 k-mesh, spin-polarised): 16 s on 16 vCPUs (AMD EPYC)."]}}